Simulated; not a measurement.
{"formula": "Al2AsP", "space_group": "I-42d", "property": "refractive index and optical absorption", "method": {"name": "r²SCAN by independent particles, moved to HSE06's gap, without excitons, local fields, phonons or spin–orbit coupling", "program": "dft", "known_error": "In our tests on 54 crystals with direct gaps over 1.2 eV, it missed the refractive index measured below the gap by 3% on average, while Abbe numbers were about a quarter too high, and absorption near the edge was often only half the measured."}, "notes": ["The onsets share the error of HSE06's gap. In our tests on 150 semiconductors to which it gave 1 to 4 eV, HSE06 missed the measured gap by 0.3 eV on average, and was up to about 1 eV too narrow in ionic ones.", "The remaining notes are on the crystal's structure and ground state.", "The gap in r²SCAN is typically 20 to 30% too narrow, by our tests."], "caution": "Some of these results are doubtful; see the notes after them.", "structure": {"cell": {"a": 5.577, "c": 11.147}, "sites": [["Al", "8d", 0.2611, 0.25, 0.125], ["As", "4a", 0, 0, 0], ["P", "4b", 0, 0, 0.5]], "relaxed_in": "r²SCAN", "starting_structure": "a calculated one from the Alexandria database"}, "values": {"refractive_index_at_long_wavelengths": 2.76, "electronic_permittivity": 7.64, "refractive_index_at_589_nm": 2.97, "birefringence_at_long_wavelengths": 0.002, "birefringence_at_589_nm": 0.002, "abbe_number": null, "onset_of_direct_absorption_at_1_per_μm_eV": 3.58, "onset_above_band_gap_eV": 1.42, "onset_of_direct_absorption_at_10_per_μm_eV": 4.03, "direct_absorption_at_589_nm_per_μm": 0, "efficiency_of_an_ideal_solar_cell_0.5_μm_thick_by_direct_absorption_percent": 0.9}, "ground_state": {"method": "r²SCAN", "program": "dft", "energy_above_hull_meV_per_atom": 3, "magnetic_order": "none"}, "notes_on_the_results": {"notes": ["Every transition is moved up by 0.32 eV, which makes the least direct gap 2.15 eV, as in HSE06. That is also its band gap.", "The transition across r²SCAN's least direct gap, at Γ, is forbidden or nearly so: its Kane energy 2|p|²/m is under 0.01 eV. The first transition at that point whose mean Kane energy is 1 eV or more lies 1.42 eV higher.", "Direct absorption that is under 1 per μm, but can still matter in a thick piece, begins at the least direct gap of 2.15 eV.", "Up to 9 eV, the mean ε₂, smoothed, has peaks of 32 at 5.1 eV and 15 at 6.2 eV.", "The mean index rises by 0.1696 from 656 to 486 nm, for an Abbe number of 11.6, which doesn't count, since the crystal absorbs at or near those wavelengths.", "Sunlight (AM1.5G) offers 11.5 mA/cm² above the band gap of 2.15 eV, of which a film 500 nm thick on a mirror, with no reflection at its front, absorbs 0.5. With only the radiative loss of a perfect absorber with that gap, a film's efficiency would be 0.9%.", "Spin–orbit coupling, which is left out, narrows the band gap by 0.06 eV, and may move the onsets by as much. The absorption at 589 nm could then be much stronger."]}, "run_times": {"this_property": ["HSE06 single point with band energies (8 atoms, 75 k-points, bands at 1 k-point): 29 s on 16 vCPUs (AMD EPYC).", "r²SCAN single point with independent-particle optics, 2 runs (8 atoms, 5×5×5 k-mesh): 5 s (1 k-point for the optics, 14 empty bands) and 31 s (34 empty bands) on 4 vCPUs (AMD EPYC).", "Together these used 10 vCPU-minutes."]}}